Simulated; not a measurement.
{"formula": "CaPt4Ga6", "space_group": "P-6m2", "property": "relaxed structure and formation energy", "method": {"name": "r²SCAN", "program": "our DFT code", "known_error": "On alloys and other crystals with few anions or none in our tests, it missed measured formation enthalpies by 0.05 eV per atom and volumes by 1.5% on average. Its competing phases and elements may have used any of our builds. Put on one zero, their energies agreed within 0.13 meV per atom in nine of ten, but about one magnetic run in fifty ended in another state."}, "notes": ["A learned potential took the relaxation's first steps, and DFT finished it. No distortion of lower symmetry was looked for, except any that an order of spins or orbitals brings, so the crystal may be unstable against one.", "The values with spin–orbit coupling rest on a further run, with no atom moved. All the others leave it out. In our tests on six compounds, our DFT code and VASP differed by 0.01 eV per atom on average in the coupling's effect on the formation energy.", "The hull is built from a list of measured and predicted phases of these elements, in the same method. Most of those were relaxed by a learned potential and then loosely by DFT, which in a few left the potential's cell as it was.", "In our tests the cohesive energies of 22 transition metals missed by 0.4 eV per atom on average, and a compound carries its elements' errors in proportion.", "The states at the Fermi level are averaged over about 0.1 eV.", "A label such as Pt1 counts that element's sites, in the structure's order.", "The formation energy is relative to fcc Ca, fcc Pt and α-Ga.", "Our list of phases has no other structure of this formula, so none was compared."], "structure": {"cell": {"a": 7.405, "c": 3.94}, "sites": [["Ca", "1a", 0, 0, 0], ["Pt", "1c", "1/3", "2/3", 0], ["Pt", "3k", 0.7971, 0.2029, 0.5], ["Ga", "3j", 0.5314, 0.4686, 0], ["Ga", "3k", 0.1932, 0.8068, 0.5]], "relaxed_in": "r²SCAN", "before_relaxation": {"source": "a calculated one from the Alexandria database", "space_group": "P-6m2", "cell": {"a": 7.437, "c": 4.031}, "sites": [["Ca", "1a", 0, 0, 0], ["Pt", "1c", "1/3", "2/3", 0], ["Pt", "3k", 0.7983, 0.2017, 0.5], ["Ga", "3j", 0.5337, 0.4663, 0], ["Ga", "3k", 0.1944, 0.8056, 0.5]]}}, "values": {"formation_energy_eV_per_atom": -0.764, "energy_above_hull_meV_per_atom": 14, "cohesive_energy_eV_per_atom": 4.57, "band_gap_eV": 0.0, "states_at_fermi_level_per_eV_per_atom": 0.35, "unenhanced_sommerfeld_coefficient_mJ_per_K2_per_mol_of_atoms": 0.84, "density_g_per_cm3": 10.99, "volume_Å3_per_atom": 17.01, "magnetic_order": "none", "formation_energy_with_spin_orbit_eV_per_atom": -0.746, "band_gap_with_spin_orbit_eV": 0.0, "states_at_fermi_level_with_spin_orbit_per_eV_per_atom": 0.36, "dimensions_of_bonding": 3, "is_polar": false, "nearest_neighbours_Å": {"Pt–Ga": 2.54, "Ca–Ga": 3.17}, "neighbours": {"Ca": "6 Ga at 3.17 Å and 6 Pt at 3.26 Å", "Pt1": "9 Ga (3 at 2.54 and 6 at 2.67 Å) [tricapped trigonal prism]", "Pt2": "6 Ga (2 at 2.54 and 4 at 2.61 Å), 2 Pt at 2.90 Å and 2 Ca at 3.26 Å", "Ga1": "5 Pt (1 at 2.54 and 4 at 2.61 Å) and 6 Ga at 3.00 Å", "Ga2": "4 Pt (2 at 2.54 and 2 at 2.67 Å), 6 Ga (4 at 3.00 and 2 at 3.11 Å) and 2 Ca at 3.17 Å"}, "shortest_distances_of_other_pairs_Å": {"Ca–Ca": 3.94}, "lowest_mixture_of_other_formulas": [{"formula": "PtGa2", "space_group": "Fm-3m", "share_of_atoms": 0.545, "formation_energy_eV_per_atom": -0.63, "structure_is_from": "the Materials Project"}, {"formula": "CaPt2Ga2", "space_group": "P4/nmm", "share_of_atoms": 0.455, "formation_energy_eV_per_atom": -0.955, "structure_is_from": "OQMD"}], "energy_above_that_mixture_meV_per_atom": 14}, "notes_on_the_results": {"notes": ["The relaxed crystal is itself among the listed phases, one from Alexandria.", "No lower state came from starting with parallel spins."]}, "run_times": {"relaxation_and_ground_state": ["The learned potential PET-MAD, first guess at the structure, which DFT may not use (11 atoms): 13 s on 4 vCPUs (AMD EPYC).", "Our DFT code, r²SCAN single point, 5 runs (11 atoms): from 12 s (225 k-points, light settings) to 32 s (637 k-points) on 4 vCPUs (AMD EPYC), summing to 1.8 min.", "Our DFT code, r²SCAN relaxation, 2 runs (11 atoms, 5 steps): 11 s (250 k-points) and 18 s (637 k-points) on 16 vCPUs (AMD EPYC).", "Our DFT code, r²SCAN single point with band energies (11 atoms, 270 k-points, bands at 128 k-points): 17 s on 16 vCPUs (AMD EPYC).", "Our DFT code, r²SCAN single point with density of states (11 atoms, 128 k-points, 1,024-point k-mesh for the density of states): 30 s on 4 vCPUs (AMD EPYC).", "Our DFT code, r²SCAN+SOC single point with density of states (11 atoms, 128 k-points, 1,024-point k-mesh for the density of states): 32 s on 16 vCPUs (AMD EPYC).", "Together these used 31 vCPU-minutes."]}}